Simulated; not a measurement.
{"formula": "Rb2MgSn", "space_group": "Cmcm", "property": "Mössbauer parameters", "of": {"nucleus": "119Sn"}, "method": {"name": "r²SCAN", "program": "dft", "known_error": "In our tests its isomer shifts missed 27 measured ones by 0.12 mm/s on average, and its splittings were typically a quarter off, and too large for tin(II)."}, "notes": ["The parameters are for atoms at rest. Velocities are for the γ ray of 23.87 keV. The splitting has the sign of eQVzz, for the excited level's tabulated quadrupole moment Q of −132 mb (Stone, IAEA, INDC(NDS)-0833, 2021).", "The isomer shift is against CaSnO₃ or SnO₂, from the density at the nucleus by a straight line that is fitted to the measured shifts of 27 sites. How well it ranks similar crystals hasn't been tested.", "Spin–orbit coupling is left out, which can move the gradients at and beside Sn. In our tests it moved some heavy elements' by next to nothing, and Bi's in Bi₂Se₃ by over half."], "caution": "The crystal's structure or ground state is in some doubt; see the notes after the results.", "values": {"sites": {"Sn": {"isomer_shift_mm_per_s": 2.07, "quadrupole_splitting_mm_per_s": -0.25, "Vzz_1e21_V_per_m2": 2.7, "asymmetry": 0.78, "Vzz_axis": "along b"}}}, "structure": {"cell": {"a": 11.533, "b": 8.977, "c": 6.695}, "sites": [["Rb", "8g", 0.1693, 0.3641, 0.25], ["Mg", "4a", 0, 0, 0], ["Sn", "4c", 0, 0.7519, 0.25]], "relaxed_in": "r²SCAN", "starting_structure": "a calculated one from the Open Quantum Materials Database"}, "ground_state": {"method": "r²SCAN", "program": "dft", "energy_above_hull_meV_per_atom": 0, "magnetic_order": "none"}, "notes_on_the_results": {"notes": ["By Löwdin's projections, Sn's valence shell holds 1.75 s and 4.09 p electrons, of which the p orbital along the axis of Vzz holds 1.31 electrons, and the two across it 1.39 each on average. These counts move charge from anions to cations, so they compare only between sites with like neighbours, and to about 0.03 electron. In our tests an imbalance of under 0.2 electron followed the gradient poorly. In a few test crystals an s electron was worth about +3.6 mm/s of shift, and a p electron −0.4.", "The remaining notes are on the crystal's structure and ground state.", "In r²SCAN, a gap as narrow as this crystal's is often half the real one, or less."]}, "run_times": {"this_property": ["r²SCAN single point with electric field gradients (8 atoms, 144 k-points): 30 s on 4 vCPUs (Intel Xeon).", "r²SCAN single point (8 atoms, 144 k-points): 34 s on 4 vCPUs (Intel Xeon).", "Together these used 4.3 vCPU-minutes."]}}